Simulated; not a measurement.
{"formula": "Ag2IF·H2O", "space_group": "P2_1", "property": "Bader charges", "method": {"name": "r²SCAN+rVV10, with Bader's analysis of the density", "program": "our DFT code", "known_error": "In our tests on over 100 crystals, our DFT code's and VASP's mean charges of an element differed by 0.01 e in the median, and by about 0.3 e at most, in perchlorates, where our DFT code's match a calculation with all the electrons."}, "notes": ["A Bader charge is not an oxidation state: in a salt it's usually smaller, and in an alloy it also counts how the atoms share the space.", "Our own script averages the atoms' charges, and gives any maximum of the density on a bond between two like atoms of a non-metal or metalloid to those atoms.", "The values leave out spin–orbit coupling.", "The remaining notes are on the crystal's structure and ground state.", "r²SCAN+rVV10 puts Cu's and Ag's filled d levels too high, so such a compound's gap is typically 1 to 2 eV too narrow, and can close."], "caution": "The crystal's structure or ground state is in some doubt; see the notes after the results.", "structure": {"cell": {"a": 4.644, "b": 7.849, "c": 6.063, "beta": 97.61}, "sites": [["Ag", "2a", 0.0061, 0, 0.2868], ["Ag", "2a", 0.1017, 0.6342, 0.3007], ["O", "2a", 0.2345, 0.9861, 0.9726], ["H", "2a", 0.2818, 0.8639, 0.9545], ["H", "2a", 0.4196, 1.0525, 0.9953], ["I", "2a", 0.3369, 0.2991, 0.4769], ["F", "2a", 0.3086, 0.6642, -0.0289]], "relaxed_in": "r²SCAN+rVV10", "starting_structure": "a calculated one from the Materials Project"}, "values": {"mean_charges_e": {"Ag": 0.5, "O": -1.27, "H": 0.66, "I": -0.26, "F": -0.79}, "mean_basin_volumes_Å3": {"Ag": 19.8, "O": 15.9, "H": 1.4, "I": 36.5, "F": 14.7}}, "ground_state": {"method": "r²SCAN+rVV10", "program": "our DFT code", "energy_above_hull_meV_per_atom": 0, "magnetic_order": "none"}, "notes_on_the_results": {"notes": ["The remaining notes are on the crystal's structure and ground state.", "The crystal's relaxation moved far from the starting structure.", "The crystal's strongest bonds, judged by their lengths, formed layers before its relaxation, and now form a three-dimensional network."]}, "run_times": {"this_property": ["Our DFT code, r²SCAN+rVV10 single point with Bader charges (14 atoms, 168 k-points): 19 s on 16 vCPUs (AMD EPYC)."]}}